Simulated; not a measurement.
{"formula": "MgZnGe2O6", "space_group": "C2/c", "property": "quasiparticle band gap", "method": {"name": "G₀W₀ from r²SCAN with the DFT code's correction for the incomplete basis and the self-energy's off-diagonal terms, without phonons or spin–orbit coupling, but for the values that name the coupling", "program": "The DFT code, with the basis correction and the off-diagonal terms from", "known_error": "In our tests on 8 compounds of Zn, G₀W₀ from r²SCAN with the basis correction and the self-energy's diagonal alone missed 4 measured band gaps by 0.3 eV on average (by 11% in the median) and by 0.6 at worst, and was too wide in 3 and too narrow in 1. It lay from 0.13 eV below to 1.20 eV above the 4 measured optical gaps, which excitons can lower, and differed from them by 18% in the median. Spin–orbit coupling was included in those tests. This record also has the off-diagonal terms, which usually narrow the gaps of Zn's oxides. With them and with spin–orbit coupling, in 3 compounds of Zn, G₀W₀ from r²SCAN missed 3 measured band gaps by 0.2 eV on average (by 9% in the median) and by 0.3 at worst, and was too wide in 2 and too narrow in 1."}, "notes": ["For the gap with spin–orbit coupling, each band edge is moved as the coupling moves it in r²SCAN.", "Excitons absorb light below this gap: by some tens of meV in a covalent semiconductor, by up to several tenths of an eV in an oxide, and by 1 to 4 eV where molecular ions or separate groups, such as NO₂⁻ or VO₄³⁻, hold them.", "Coordinates of k are in the reciprocal axes of the conventional cell."], "values": {"band_gap_eV": 5.36, "gap_type": "indirect", "valence_top_at": "zone-boundary point k = (1, 0, 0)", "conduction_bottom_at": "Γ", "least_direct_gap_eV": 5.53, "least_direct_gap_at": "Γ", "numerical_error_eV": 0.25, "quasiparticle_weight_at_valence_top": 0.78, "quasiparticle_weight_at_conduction_bottom": 0.84, "gap_between_the_same_states_in_r²SCAN_eV": 3.22, "gap_between_the_same_states_with_bare_exchange_eV": 13.1, "band_gap_with_spin_orbit_eV": 5.36, "least_direct_gap_with_spin_orbit_eV": 5.53}, "structure": {"cell": {"a": 9.701, "b": 9.017, "c": 5.175, "beta": 102.51}, "sites": [["Mg", "4e", 0, 0.0931, 0.25], ["Zn", "4e", 0, 0.7343, 0.25], ["Ge", "8f", 0.1998, 0.4067, 0.2802], ["O", "8f", 0.1164, 0.0873, 0.6323], ["O", "8f", 0.1168, 0.2551, 0.1152], ["O", "8f", 0.1401, 0.4327, 0.5823]], "relaxed_in": "r²SCAN", "starting_structure": "a calculated one from the Alexandria database"}, "ground_state": {"method": "r²SCAN", "program": "dft", "energy_above_hull_meV_per_atom": 20, "band_gap_eV": 3.22, "magnetic_order": "none"}, "notes_on_the_results": {"notes": ["On 32 k-points, with the screening and the empty bands cut off at 100 eV, G₀W₀'s gap is an unconverged 4.96 eV between the two states that form the edges with the basis correction, but before the bands mix. Extrapolating the mesh, from 16 and 32 points, changes that by −0.01 eV. The DFT code's own correction for the incomplete basis, taken from two further runs on that finer mesh, one without it and one with it and with the program's own choice of bands and screening cutoff, changes it by +0.42 eV. The self-energy's off-diagonal terms, which let the bands mix, are from one more run on that mesh, and change the gap by −0.01 eV. The numerical error is about ±0.25 eV, mostly from the basis. The basis's share of that error isn't measured for this crystal, but is taken as 40% of the correction, and at least 0.25 eV. That of the mixing isn't estimated, and is left out.", "Where r²SCAN mixes Zn's filled 3d levels into the valence top, the off-diagonal terms can undo part of that and raise the top, though no second code has checked by how much.", "The weights Z, the gaps between the same states and any remark on the bands' order are for the states before they mix.", "The compact d levels of Zn converge very slowly with the basis in GW, so where they form a band edge, the gap rests on the DFT code's correction for that basis, and may be off by a few tenths of an eV. Its accuracy isn't established for Zn, where the error may be larger.", "Spin–orbit coupling changes r²SCAN's gap by under 0.02 eV.", "The quasiparticle equation is linearised, but for the off-diagonal terms' effect, which is the difference between its roots with and without them. The weights Z are from the runs without the basis correction.", "The DFT code gives the quasiparticle levels and their correction for the basis, and our own scripts extrapolate them in k-points and interpolate them onto a denser mesh of k-points."]}, "run_times": {"this_property": ["G₀W₀@r²SCAN quasiparticle energies with their ground state (20 atoms, 16 k-points, 588 bands, 100 eV screening cutoff): 49 s on 4 vCPUs (Intel Xeon).", "G₀W₀@r²SCAN quasiparticle energies with their ground state (20 atoms, 32 k-points, 588 bands, 100 eV screening cutoff): 40 s on 16 vCPUs (Intel Xeon).", "r²SCAN single point with band energies (20 atoms, 48 k-points, bands at 11 k-points): 28 s on 4 vCPUs (Intel Xeon).", "G₀W₀@r²SCAN quasiparticle energies without the basis correction, with their ground state (20 atoms, 32 k-points, 588 bands, 100 eV screening cutoff): 2.9 min on 4 vCPUs (Intel Xeon).", "G₀W₀@r²SCAN quasiparticle energies with the basis correction, with their ground state (20 atoms, 32 k-points, 397 bands, 100 eV screening cutoff): 2.8 min on 4 vCPUs (Intel Xeon).", "G₀W₀@r²SCAN quasiparticle energies with the basis correction and off-diagonal terms, with their ground state (20 atoms, 32 k-points, 397 bands, 100 eV screening cutoff): 2.2 min on 4 vCPUs (Intel Xeon).", "r²SCAN+SOC single point with band energies (20 atoms, 48 k-points, with a search for the band edges over many further k-points): 19 s on 16 vCPUs (Intel Xeon).", "Together these used 52 vCPU-minutes."]}}